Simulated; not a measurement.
{"formula": "CuGaTe2", "space_group": "I-42d", "property": "Seebeck coefficient against doping and temperature", "of": {"carriers": "electrons"}, "method": {"name": "Boltzmann equation at a constant relaxation time, on HSE06's bands with spin–orbit coupling, as our own script fitted them to its levels and r²SCAN's", "program": "The DFT code and BoltzTraP2 26.3.1", "known_error": "In our tests on 16 doped crystals with gaps under 1 eV in r²SCAN, it missed 66 measured coefficients by 20 μV/K in the median, and nine in ten by under 70."}, "notes": ["BoltzTraP2 interpolated the bands from 173 k-points that symmetry leaves distinct, and misses further points near the edges by about 2 meV.", "Each mass is that of one parabolic band with as many electrons and the same conductivity or Seebeck coefficient.", "The values without an axis are for grains of all orientations side by side.", "While one sign of carrier conducts, the coefficient depends on how the relaxation time changes with energy, and not on its length. The second set of values has scattering in proportion to the density of states, which in doped crystals missed measurements by more, nearly always falling short, and sometimes had the wrong sign.", "Doping only moves the Fermi level in the static crystal's bands, which is crude at 10²¹ per cm³. Phonon drag and polarons are left out, and whether the crystal can be so doped or so heated isn't calculated.", "The remaining notes are on the crystal's structure and ground state.", "r²SCAN+rVV10 puts Cu's and Ag's filled d levels too high, so such a compound's gap is typically 0.6 to 1.1 eV too narrow, and can close.", "With spin–orbit coupling a gap in r²SCAN+rVV10 is usually too narrow, so it needn't be nearer the real one than the gap without."], "caution": "Some of these results are doubtful; see the notes after them.", "values": {"net_doping_per_cm3": [1e+18, 1e+19, 1e+20, 1e+21], "seebeck_coefficient_microvolt_per_K": {"300 K": [-308, -182, -94, -44], "600 K": [-508, -323, -179, -81], "900 K": [-614, -421, -246, -112]}, "seebeck_coefficient_with_scattering_by_density_of_states_microvolt_per_K": {"300 K": [-166, -20, -19, -3], "600 K": [-317, -136, -38, -4], "900 K": [-423, -231, -81, -13]}, "seebeck_coefficient_by_axis_microvolt_per_K": {"a": {"300 K": [-312, -184, -95, -45], "600 K": [-511, -326, -181, -83], "900 K": [-618, -424, -248, -115]}, "c": {"300 K": [-301, -175, -92, -42], "600 K": [-500, -316, -175, -76], "900 K": [-606, -413, -239, -102]}}, "conductivity_over_relaxation_time_1e18_per_ohm_m_s": {"300 K": [0.18, 1.4, 9.8, 65], "600 K": [0.11, 1.1, 8.9, 60], "900 K": [0.085, 0.83, 7.6, 54]}, "conductivity_over_relaxation_time_by_axis_1e18_per_ohm_m_s": {"a": {"300 K": [0.18, 1.4, 11, 71], "600 K": [0.12, 1.1, 9.6, 66], "900 K": [0.091, 0.9, 8.2, 60]}, "c": {"300 K": [0.16, 1.2, 8.3, 52], "600 K": [0.097, 0.92, 7.5, 48], "900 K": [0.071, 0.7, 6.3, 43]}}, "undoped_seebeck_coefficient_microvolt_per_K": {"600 K": -314, "900 K": -164}, "undoped_seebeck_coefficient_with_scattering_by_density_of_states_microvolt_per_K": {"600 K": -742, "900 K": -337}, "undoped_seebeck_coefficient_by_axis_microvolt_per_K": {"a": {"600 K": -349, "900 K": -199}, "c": {"600 K": -236, "900 K": -85}}, "undoped_conductivity_over_relaxation_time_1e18_per_ohm_m_s": {"600 K": 3.5e-05, "900 K": 0.0037}, "undoped_conductivity_over_relaxation_time_by_axis_1e18_per_ohm_m_s": {"a": {"600 K": 3.6e-05, "900 K": 0.0038}, "c": {"600 K": 3.2e-05, "900 K": 0.0033}}, "undoped_carriers_of_each_sign_per_cm3": {"600 K": 200000000000000.0, "900 K": 2.5e+16}, "fermi_level_above_the_conduction_band_bottom_eV": {"300 K": [0.0, 0.07, 0.18, 0.39], "600 K": [-0.12, 0.0, 0.15, 0.38], "900 K": [-0.29, -0.11, 0.09, 0.34]}, "conductivity_mass_in_electron_masses": {"300 K": [0.16, 0.2, 0.29, 0.44], "600 K": [0.25, 0.27, 0.32, 0.47], "900 K": [0.33, 0.34, 0.37, 0.52]}, "seebeck_mass_in_electron_masses": {"300 K": [0.23, 0.38, 0.72, 1.5], "600 K": [0.56, 0.61, 0.86, 1.4], "900 K": [0.86, 0.88, 1.0, 1.4]}, "highest_power_factor_over_relaxation_time_1e10_W_per_m_K2_s": {"300 K": 13, "600 K": 42, "900 K": 70}, "doping_at_that_power_factor_per_cm3": {"300 K": 7e+20, "600 K": 6e+20, "900 K": 7e+20}, "seebeck_coefficient_at_that_power_factor_microvolt_per_K": {"300 K": -53, "600 K": -99, "900 K": -134}, "with_a_coefficient_of_at_least_100_microvolt_per_K": {"highest_power_factor_over_relaxation_time_1e10_W_per_m_K2_s": {"300 K": 8.2, "600 K": 42}, "doping_at_that_power_factor_per_cm3": {"300 K": 8e+19, "600 K": 6e+20}, "seebeck_coefficient_at_that_power_factor_microvolt_per_K": {"300 K": -101, "600 K": -101}}, "gap_of_these_bands_eV": 1.18}, "structure": {"cell": {"a": 6.002, "c": 11.954}, "sites": [["Cu", "4a", 0, 0, 0], ["Ga", "4b", 0, 0, 0.5], ["Te", "8d", 0.2382, 0.25, 0.125]], "relaxed_in": "r²SCAN+rVV10", "starting_structure": "a calculated one from the Materials Project"}, "ground_state": {"method": "r²SCAN+rVV10", "program": "dft", "energy_above_hull_meV_per_atom": 0, "magnetic_order": "none"}, "notes_on_the_results": {"notes": ["The bands are r²SCAN's, corrected by a fit to HSE06's own levels at 35 k-points. Near the edges the fit misses a point that is left out of it by about 4 meV, on average.", "The bands have a gap of 1.18 eV, against a gap of 0.61 eV in r²SCAN with spin–orbit coupling.", "Within 0.3 eV of their bottom, the conduction bands have minima at Γ (one valley), at the zone-boundary point k = (0.5, 0.5, 0) (2 valleys, 0.07 eV higher) and at the zone-boundary point k = (0.5, 0.5, 0) (2 valleys, 0.19 eV higher). Here k is in the reciprocal axes of the conventional cell. Valleys with a barrier of under 15 meV between them count as one.", "The undoped values hang on the gap, and the coefficient above all on the assumption that electrons and holes have the same relaxation time. At 600 and 900 K they hold only for a perfect crystal, since a real one's defects can outnumber so few carriers. At 600 K the coefficient can be tens of μV/K off, since the sums count no state over 18 kT from the Fermi level. At 300 K the gap is too wide for the sums to give them.", "The highest power factor is sought among the dopings of 10¹⁷ to 10²¹ per cm³ that give the coefficient the carriers' own sign, and leave the Fermi level within 0.5 eV of the gap. At 300 and 600 K its coefficient is under 100 μV/K in size, so the carriers' own conduction of heat would leave a poor thermoelectric.", "The remaining notes are on the crystal's structure and ground state.", "Learned potentials relaxed some other structures of this formula and put them higher, and DFT didn't calculate them, so one may still be lower."]}, "run_times": {"this_property": ["r²SCAN single point, 2 runs (8 atoms): 11 s (75 k-points) and 11 s (200 k-points) on 4 vCPUs (AMD EPYC).", "r²SCAN single point with band energies, 2 runs (8 atoms, 5×5×5 k-mesh): 10 s (bands at 3 k-points) and 25 s (bands at 70 k-points) on 4 vCPUs (AMD EPYC).", "r²SCAN+SOC single point with band energies, 6 runs (8 atoms, 5×5×5 k-mesh): from 33 s (bands at 4 k-points) to 92 s (bands at 95 k-points) on 16 vCPUs, summing to 5.2 min.", "r²SCAN+SOC single point with band energies (8 atoms, 5×5×5 k-mesh, bands at 2 k-points): 60 s on 4 vCPUs (AMD EPYC).", "Gaussian-process model of a hybrid's correction to the bands, 3 runs: 1 to 2 s each on 4 vCPUs (AMD EPYC), summing to 5 s.", "HSE06+SOC single point with band energies, 2 runs (8 atoms, 16 k-points, light settings): 6.8 min (bands at 18 k-points) and 11 min (bands at 12 k-points) on 16 vCPUs.", "BoltzTraP2, band interpolation and Boltzmann transport (8 atoms, 14 bands, 173 irreducible k-points): 10 s on 4 vCPUs (AMD EPYC).", "BoltzTraP2, band interpolation and search for valleys (8 atoms, 14 bands, 173 irreducible k-points): 9 s on 4 vCPUs (AMD EPYC).", "Together these used 6.2 vCPU-hours."]}}